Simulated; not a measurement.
{"formula": "TaNb2Ru3", "space_group": "Pmma", "property": "magnetic ground state among collinear orders", "method": {"name": "r²SCAN", "program": "dft", "known_error": "On metals with no moment on V to Ni or in an f shell in our tests, it told rightly whether a magnet has a net moment or is an antiferromagnet in 4 of 7, gave moments to 7 of 18 that have no magnetic order, and made weak magnets' moments several times too large. Its competing phases and elements may have used any of our builds. Put on one zero, their energies agreed within 0.13 meV per atom in nine of ten, but about one magnetic run in fifty ended in another state."}, "notes": ["The moments are spins alone, and a site's is that within a sphere whose radius is about 0.4 of its atom's shortest bond.", "A label such as Ru1 counts that element's sites, in the structure's order.", "The values with spin–orbit coupling rest on a further run, with no atom moved and the spins started along c. All the others leave it out."], "caution": "Some of these results are doubtful; see the notes after them.", "values": {"magnetic_order": "antiferromagnetic", "kind_of_order_is_decided_in_this_method": true, "net_moment_μB_per_formula_unit": 0.0, "site_moments_μB": {"Nb": [0.24, -0.24], "Ru1": [0.08, -0.08], "Ru2": [0.04, -0.04]}, "with_spin_orbit": {"sizes_of_spin_moments_μB": {"Nb": 0.24}}, "without_it_on_the_same_k_points": {"sizes_of_spin_moments_μB": {"Nb": 0.24}}, "list_of_orders": [{"order": "the ground state's order (spins opposed in none of the Nb–Nb pairs at 3.07 Å, all at 3.49 Å and none at 4.76 Å)", "energy_meV_per_magnetic_atom": -11.8}, {"order": "spins opposed in none of the Nb–Nb pairs at 3.07 Å, all at 3.49 Å and all at 4.76 Å", "energy_meV_per_magnetic_atom": -11.4}, {"order": "spins opposed in all of the Nb–Nb pairs at 3.07 Å, none at 3.49 Å and none at 4.76 Å", "energy_meV_per_magnetic_atom": -9.2}, {"order": "spins opposed in all of the Nb–Nb pairs at 3.07 Å, none at 3.49 Å and all at 4.76 Å", "energy_meV_per_magnetic_atom": -8.2}, {"order": "parallel spins", "energy_meV_per_magnetic_atom": 0}]}, "structure": {"cell": {"a": 13.656, "b": 3.065, "c": 4.527}, "sites": [["Ta", "2e", 0.25, 0, 0.1813], ["Nb", "4i", 0.0754, 0, 0.6914], ["Ru", "2f", 0.25, 0.5, 0.6775], ["Ru", "4j", 0.0945, 0.5, 0.1824]], "relaxed_in": "r²SCAN", "starting_structure": "a calculated one from the Open Quantum Materials Database"}, "ground_state": {"method": "r²SCAN", "program": "dft", "energy_above_hull_meV_per_atom": 5}, "notes_on_the_results": {"notes": ["By their coarse meshes of k-points, the list's energies can be several meV off.", "Spins are parallel out to 3.06 Å, and opposed in all of the Nb–Nb pairs at 3.47 Å and in none at 4.08 Å. The spins form (001) layers 1.7 to 2.8 Å apart, two up and two down. DFT often gives a metal weak moments that the real one lacks, so this one's may not be real.", "This is the lowest state found from 18 collinear starts. The list's distances and energies, per Nb, are from rougher runs with fewer k-points, on the structure relaxed from parallel spins. With the two compared states relaxed and with the full k-points, this state lies 13.8 meV per Nb below parallel spins. The list leaves out further states, from +1.1 up."]}}